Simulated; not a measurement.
{"formula": "Tl4ThSe4", "space_group": "C2/m", "property": "relaxed structure and formation energy", "method": {"name": "r²SCAN+rVV10", "program": "our DFT code"}, "notes": ["A learned potential took the relaxation's first steps, and DFT finished it. No distortion of lower symmetry was looked for, except any that an order of spins or orbitals brings, so the crystal may be unstable against one.", "The values with spin–orbit coupling rest on a further run, with no atom moved. All the others leave it out. In our tests on ThN and ThTe, the coupling raised the formation energy by 0.01 eV per atom in our DFT code, but by 0.06 and 0.03 in VASP.", "The hull is built from a list of measured and predicted phases of these elements, in the same method. Most of those were relaxed by a learned potential and then loosely by DFT, which in a few left the potential's cell as it was.", "In our tests the cohesive energies of Th to Cm missed by up to 1 eV per atom.", "Without spin–orbit coupling, which lowers free atoms of Tl, Pb, Bi and Po, the cohesive energy is too high.", "A label such as Tl1 counts that element's sites, in the structure's order.", "The formation energy is relative to hcp Tl, fcc Th and trigonal Se.", "Our list of phases has no other structure of this formula, so none was compared.", "Thorium has no stable isotope, so this crystal is radioactive.", "The gap in r²SCAN+rVV10 is typically 20 to 30% too narrow, by our tests.", "With spin–orbit coupling a gap in r²SCAN+rVV10 is usually too narrow, so it needn't be nearer the real one than the gap without."], "values": {"formation_energy_eV_per_atom": -1.002, "energy_above_hull_meV_per_atom": 0, "cohesive_energy_eV_per_atom": 3.95, "band_gap_eV": 1.55, "gap_is_direct": false, "least_direct_gap_eV": 1.82, "density_g_per_cm3": 8.1, "volume_Å3_per_atom": 31.11, "magnetic_order": "none", "formation_energy_with_spin_orbit_eV_per_atom": -0.948, "band_gap_with_spin_orbit_eV": 1.4, "least_direct_gap_with_spin_orbit_eV": 1.56, "dimensions_of_bonding": 3, "is_polar": false, "nearest_neighbours_Å": {"Th–Se": 2.89, "Tl–Se": 3.01}, "neighbours": {"Tl1": "5 Se (1 at 3.04, 2 at 3.16 and 2 at 3.44 Å)", "Tl2": "4 Se (2 at 3.01, 1 at 3.25 and 1 at 3.29 Å) and 1 Tl at 3.79 Å [TlSe₄, all to one side, with angles of 82, 85, 92 and 161°]", "Th": "6 Se (2 at 2.89 and 4 at 2.93 Å) [ThSe₆ octahedron, angles 85 to 95°]", "Se1": "1 Th at 2.89 Å and 5 Tl (2 at 3.01, 2 at 3.16 and 1 at 3.29 Å)", "Se2": "2 Th at 2.93 Å and 4 Tl (1 at 3.04, 1 at 3.25 and 2 at 3.44 Å)"}, "lowest_mixture_of_other_formulas": [{"formula": "Tl2ThSe3", "space_group": "C2/m", "share_of_atoms": 0.667, "formation_energy_eV_per_atom": -1.264, "structure_is_from": "Alexandria"}, {"formula": "Tl2Se", "space_group": "P3", "share_of_atoms": 0.333, "formation_energy_eV_per_atom": -0.424, "structure_is_by_analogy": true}], "energy_above_that_mixture_meV_per_atom": -18}, "structure": {"cell": {"a": 14.065, "b": 4.335, "c": 10.665, "beta": 120.56}, "sites": [["Tl", "4i", 0.1872, 0, 0.7553], ["Tl", "4i", 0.4195, 0, 0.5985], ["Th", "2a", 0, 0, 0], ["Se", "4i", 0.1748, 0, 0.3009], ["Se", "4i", 0.3885, 0, 0.0599]], "relaxed_in": "r²SCAN+rVV10", "before_relaxation": {"source": "a calculated one from the Alexandria database", "space_group": "C2/m", "cell": {"a": 14.747, "b": 4.388, "c": 10.865, "beta": 120.38}, "sites": [["Tl", "4i", 0.1997, 0, 0.7721], ["Tl", "4i", 0.413, 0, 0.6001], ["Th", "2a", 0, 0, 0], ["Se", "4i", 0.1728, 0, 0.2927], ["Se", "4i", 0.3985, 0, 0.0674]]}}, "notes_on_the_results": {"notes": ["Through its 5 Se, Tl1 shares edges with 5 Tl and 3 Th, and corners with 7 Tl (Tl–Se–Tl 71 to 172°) and 2 Th. Through its 4 Se, Tl2 shares edges with 3 Tl and 2 Th, and corners with 9 Tl (Tl–Se–Tl 71 to 172°) and 1 Th. Through its 6 Se, Th shares edges with 10 Tl and 2 Th, and corners with 6 Tl.", "The strongest bonds, judged by their lengths, form a three-dimensional network, which would be layers without the Tl–Se bonds of 3.44 Å or more.", "No moments survive from a start with parallel spins.", "The band gap is indirect, from Γ to a point near k = (0.81, 0.43, −0.58). The least direct gap lies at a point near k = (0.21, 0, −0.22). Here k is in the reciprocal axes of the conventional cell."], "on_the_method": {"known_error": "On compounds with a large volume per atom in our tests, it missed measured formation enthalpies by 0.06 eV per atom and volumes by 1.7% on average. Its competing phases and elements may have used any of our builds. Put on one zero, their energies agreed within 0.13 meV per atom in nine of ten, but about one magnetic run in fifty ended in another state."}}, "run_times": {"relaxation_and_ground_state": ["The learned potential PET-MAD, first guess at the structure, which DFT may not use (9 atoms): 18 s on 4 vCPUs (AMD EPYC).", "Our DFT code, r²SCAN+rVV10 single point (9 atoms, 36 k-points, spin-polarised): 9 s on 4 vCPUs (Intel Xeon 6975P-C).", "Our DFT code, r²SCAN+rVV10 relaxation (9 atoms, 36 k-points, 8 steps): 26 s on 4 vCPUs (Intel Xeon Platinum 8488C).", "Our DFT code, r²SCAN+rVV10 relaxation (9 atoms, 144 k-points, 2 steps): 17 s on 16 vCPUs (Intel Xeon).", "Our DFT code, r²SCAN+rVV10 single point with band energies (9 atoms, 36 k-points, bands at 87 k-points): 9 s on 16 vCPUs (AMD EPYC).", "Our DFT code, r²SCAN+rVV10 single point with band energies, 4 runs (9 atoms, 36 k-points): from 8 s to 19 s (both of those: bands at 11 k-points) on 4 vCPUs, summing to 48 s.", "Our DFT code, r²SCAN+rVV10 single point (9 atoms, 24 k-points): 15 s on 4 vCPUs (AMD EPYC).", "Our DFT code, r²SCAN+rVV10+SOC single point with band energies, 2 runs (9 atoms, 24 k-points): 21 s (with a search for the band edges over many further k-points) and 24 s (bands at 13 k-points) on 16 vCPUs.", "Together these used 27 vCPU-minutes."]}}